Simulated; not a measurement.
{"formula": "Ti5FeSb3", "space_group": "P6_3/mcm", "property": "electric field gradients and quadrupole couplings", "method": {"name": "r²SCAN", "program": "dft", "known_error": "In our tests on 74 crystals, none a known magnet or with a U, 83 quadrupole couplings lay typically 10% from the measured ones, but small ones can be far off, and in four salts with nearly degenerate d orbitals Fe's Mössbauer splittings were mostly 1.6 to 3 times too large."}, "notes": ["The gradients are for atoms at rest. Vzz is the tensor's principal value of largest size. A coupling is the size of eQVzz/h, for the isotope's tabulated quadrupole moment Q (Stone, IAEA, INDC(NDS)-0833, 2021). A site's number counts its element's sites in the structure's order.", "Spin–orbit coupling is left out, which can move the gradients at and beside Sb. In our tests it moved some heavy elements' by next to nothing, and Bi's in Bi₂Se₃ by over half.", "The gradients are those of the magnetic state, whose order, uneven filling of the orbitals or slight distortion can give a site a gradient or an asymmetry that the structure's symmetry forbids. Where it makes a site's atoms differ, the largest is given. An NQR line leaves out the hyperfine field of that order, which would split it.", "The remaining notes are on the crystal's structure and ground state.", "r²SCAN can give a metal moments that are too large, or that the real one lacks, and can choose the wrong order."], "caution": "Some of these results are doubtful; see the notes after them.", "values": {"sites": {"Ti1": {"Vzz_1e21_V_per_m2": -2.73, "asymmetry": 0.0, "isotope": "49Ti", "quadrupole_coupling_size_MHz": 16.3, "highest_NQR_line_MHz": 3.5}, "Ti2": {"Vzz_1e21_V_per_m2": -2.37, "asymmetry": 0.03, "isotope": "49Ti", "quadrupole_coupling_size_MHz": 14.2, "highest_NQR_line_MHz": 3.04}, "Fe": {"Vzz_1e21_V_per_m2": -3.68, "asymmetry": 0.0}, "Sb": {"Vzz_1e21_V_per_m2": -7.51, "asymmetry": 0.44, "Vzz_axis": "at right angles to c", "isotope": "121Sb", "quadrupole_coupling_size_MHz": 98.6, "highest_NQR_line_MHz": 28.6}}}, "structure": {"cell": {"a": 8.171, "c": 5.467}, "sites": [["Ti", "4d", "1/3", "2/3", 0], ["Ti", "6g", 0.2669, 0, 0.25], ["Fe", "2b", 0, 0, 0], ["Sb", "6g", 0.6176, 0, 0.25]], "relaxed_in": "r²SCAN", "starting_structure": "a guess, made by putting other elements into another crystal's structure, and relaxing or resizing it with learned potentials"}, "ground_state": {"method": "r²SCAN", "program": "dft", "energy_above_hull_meV_per_atom": 0, "magnetic_order": "ferromagnetic"}, "notes_on_the_results": {"notes": ["By Löwdin's projections, Sb's p orbital along the axis of Vzz holds 1.32 electrons, and the two across it 1.25 each on average. These counts move charge from anions to cations, so they compare only between sites with like neighbours, and to about 0.03 electron. In our tests an imbalance of under 0.2 electron followed the gradient poorly.", "At Ti1, Ti2 and Fe, a coarser mesh of k-points may change the gradient by up to a quarter, or by 0.04 × 10²¹ V/m² where it is small."]}, "run_times": {"this_property": ["r²SCAN single point with electric field gradients, 2 runs (18 atoms, spin-polarised): 37 s (324 k-points) and 74 s (768 k-points) on 16 vCPUs (AMD EPYC).", "r²SCAN single point (18 atoms, 360 k-points, spin-polarised): 63 s on 16 vCPUs (AMD EPYC).", "Together these used 46 vCPU-minutes."]}}